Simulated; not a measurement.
{"step": "Al(CH3)2Cl* → Al(CH3)2* + Cl*", "face": "RhAl(110)", "about": "Part of a network of reactions for the thermal atomic layer deposition of RhAl on itself. The slab was cut from the crystal at rev-vdW-DF2's lattice (a = 2.990 Å), and is 6.4 Å thick, with its lowest 50% of atoms held and Al and Rh outermost. In rev-vdW-DF2 it had the lowest surface energy of 8 endings of 5 low-index faces that aren't polar, each in its smallest cell, at chemical potentials midway between those of the film's equilibria with its two neighbouring solids. In rev-vdW-DF2's tests of this slab with Cl, CO and an adatom, a finer k-mesh than the energies' moved an energy of adsorption by up to 0.04 eV (2.3%), a wider cell (where the site was the same) by 0.009 eV (0.5%), and more held layers by 0.06 eV (3.7%), where the percentages are of those energies' mean size.", "method": "Plane-wave PAW DFT in our DFT code. rev-vdW-DF2 made the structures and vibrations, from starts that learned potentials proposed, and r²SCAN+rVV10, optB88-vdW and RPBE are single points on those structures. optB88-vdW is close kin to rev-vdW-DF2, so their agreement shows little, and RPBE has no dispersion, so it binds large fragments too weakly. A star marks what is adsorbed. Each fragment is alone in its cell on a clean face, where a film that grows is crowded and rough. Energies are electronic, with no zero-point energy unless they say so. The slab is Al32Rh32, with its lowest 32 atoms held, in a cell of 1.01 nm² by 25 Å, with a dipole correction. Its k-mesh is 2×2 shifted for structures and 3×3 for energies, which are extrapolated from a Gaussian smearing of 0.2 eV. Each energy had a search for lower electronic states. rev-vdW-DF2's also tested for a magnet, and the other methods have spin only where it found one. Wavenumbers are with the slab held still, so by the reduced mass the stretch of a bond to one of its atoms is too low, by up to about half where that atom is much the lighter. Reactants and products are each at their lowest found, and apart, from runs that aren't among those timed here. For a metal complex that any cycle doses, a whole silane, H2, O2, O3 and N2O, that is only among the forms in which it lands from the gas. Free molecules and solids were relaxed in rev-vdW-DF2 too, in cells and meshes of their own, and each method has one cutoff for them and the slab. Atoms count as bonded within 1.22 times the sum of their covalent radii plus 0.1 Å, and hollows of different stacking aren't told apart.", "search": "The learned potential PET-MAD began 18 scans and 40 guesses with the bonds half made, and refined the lowest, which it also tried at 24 other places. Another learned potential climbed from 32 copies of the lowest tops. DFT tried 4 of the lowest paths, and a lower one may exist. Moves between sites and conformers are taken to be faster than the step. One calculator jumped between all these structures, which is the likely cause of any warning on its trajectory's energy.", "known_errors": ["Against 15 barriers of small molecules on Ru, Rh, Ir and NiAl, derived from measurements (three are those of functionals that match molecular beams, one of them RPBE), the mean absolute error was 0.41 eV (46% of the mean size) in rev-vdW-DF2, 0.50 (55%) in r²SCAN+rVV10, 0.35 (39%) in optB88-vdW and 0.16 (18%) in RPBE. On average rev-vdW-DF2 put the 7 from the gas 0.56 eV (77%) too low, the 5 splittings on the surface 0.29 eV (31%) too low and the 3 recombinations 0.28 eV (22%) too high. In rev-vdW-DF2, 29 differences between them of over 0.2 eV (0.87 on average) were 58% off, and 86% had the right sign. So rev-vdW-DF2 missed our pass mark (0.2 eV and 25%, with differences under 50% off and 85% right in sign). RPBE met it. Trends between faces are barely tested. No measured case had a halogen, a precursor or a large ligand, or was on Mo or a silicide.", "In all 26 whole reactions that were checked against tabulated enthalpies (of metal halides, carbonyls and RuO₄), all four methods put the way from the gaseous precursor to the film too far uphill, by a mean 1.6 to 1.9 eV a molecule (47% to 57% of the mean size). Their spread doesn't show this error, and how it's shared among the steps is unknown.", "A random 162 steps were searched again on PET-MAD alone, about three times as hard and from another seed. In rev-vdW-DF2 its top was over 0.1 eV lower (about 14% of a typical barrier) in 24, and that much higher in 11. Only 10 of the lower ones were converged saddles that lead to the products, and those were at most 0.5 eV lower.", "As a test of the program alone, VASP made r²SCAN+rVV10 single points on the same structures for 1099 steps of smaller fragments without spin. Its barriers differed from our DFT code's by a mean 0.004 eV (0.6% of their mean size), and by at most 0.03."], "outcome": "The top is a saddle that was converged on DFT's forces, with a negative curvature along its mode. DFT relaxations from its two sides gave the structures before and after it. Those could stop at 0.05 eV/Å, so either may be a shelf and no true minimum.", "top_above_the_reactants_eV": {"rev-vdW-DF2": 0.09, "r²SCAN+rVV10": 0.03, "optB88-vdW": 0.12, "RPBE": 0.14, "range": "0.11 eV, of values near zero (0.09 eV without RPBE)"}, "top_above_the_free_molecule_eV": {"rev-vdW-DF2": -1.53, "r²SCAN+rVV10": -1.83, "optB88-vdW": -1.45, "RPBE": -0.42, "range": "1.41 eV, 108% of their mean size (0.38 eV without RPBE)", "signs": "agree"}, "reaction_energy_eV": {"rev-vdW-DF2": 0.08, "r²SCAN+rVV10": -0.01, "optB88-vdW": 0.14, "RPBE": 0.13, "range": "0.15 eV, of values near zero (0.15 eV without RPBE)", "signs": "too near zero to tell"}, "rates": {"about": "By transition-state theory, at kT/h over the highest in free energy of the top and the two sides, with no tunnelling, diffusion or count of equivalent paths. Where two fragments meet, a constant is per site, and is to be multiplied by both coverages. The adsorbate's atoms vibrate harmonically on a rigid slab, with imaginary modes and those under 50 cm⁻¹ raised to that, which understates the entropy of what is loosely bound.", "°C": [200, 300, 400], "forward": {"rev-vdW-DF2_zero_point_change_to_the_top_eV": -0.02, "rev-vdW-DF2_prefactor_over_the_top_at_300_°C_per_s": "6.5e+12", "log10_rate_constant_per_s": {"rev-vdW-DF2": [12.0, 12.2, 12.3], "r²SCAN+rVV10": [12.7, 12.7, 12.7], "optB88-vdW": [11.7, 11.9, 12.1], "RPBE": [11.5, 11.7, 11.9], "range": [1.2, 1.0, 0.8], "range_without_RPBE": [1.0, 0.8, 0.6]}}, "backward": {"rev-vdW-DF2_zero_point_change_to_the_top_eV": 0.0, "rev-vdW-DF2_prefactor_over_the_top_at_300_°C_per_s": "1.7e+12", "log10_rate_constant_per_s": {"rev-vdW-DF2": [12.2, 12.2, 12.2], "r²SCAN+rVV10": [11.8, 11.9, 12.0], "optB88-vdW": [12.5, 12.5, 12.4], "RPBE": [12.1, 12.1, 12.1], "range": [0.7, 0.6, 0.4], "range_without_RPBE": [0.7, 0.6, 0.4]}}, "from_the_gas": {"about": "Of an ideal gas that is trapped at every collision, and then either leaves or takes this step, on 15 sites a nm².", "collisions_per_site_and_s_at_10_Pa": [8400.0, 7600.0, 7000.0], "log10_chance_per_collision": {"rev-vdW-DF2": [0.0, 0.0, 0.0], "r²SCAN+rVV10": [0.0, 0.0, 0.0], "optB88-vdW": [0.0, 0.0, 0.0], "RPBE": [-1.5, -2.1, -2.5], "range": [1.5, 2.1, 2.5], "range_without_RPBE": [0.0, 0.0, 0.0]}}}, "in_rev-vdW-DF2": {"apart": {"Al(CH3)2Cl*": "Al to 2 Al and 2 Rh; C to 1 Rh; Cl to 1 Al", "Al(CH3)2*": "Al to 2 Al and 2 Rh; C to 1 Rh", "Cl*": "Cl to 1 Al and 2 Rh"}, "along_the_path": {"before": {"eV_against_the_top_on_the_structures_mesh": -0.11, "parting_Al1–Cl10_Å": 2.32, "bonded": "Al to 2 Al and 2 Rh; C to 1 Rh; Cl to 1 Al"}, "top": {"eV_against_the_top_on_the_structures_mesh": 0.0, "parting_Al1–Cl10_Å": 2.86, "bonded": "Al to 2 Al and 2 Rh; C to 1 Rh; Cl to 1 Al and 1 Rh"}, "after": {"eV_against_the_top_on_the_structures_mesh": -0.01, "parting_Al1–Cl10_Å": 3.23, "bonded": "Al to 2 Al and 2 Rh; C to 1 Rh; Cl to 1 Al and 1 Rh"}}, "at_the_top": {"bonds_to_the_slab_Å": {"Al1–Rh(s)": [2.44, 2.58], "Al1–Al(s)": [2.82, 3.07], "C6–Rh(s)": [2.29], "Cl10–Al(s)": [2.37], "Cl10–Rh(s)": [2.79]}, "own_bonds_Å": {"Al1–C2": 1.96, "Al1–C6": 2.23}, "bader_charge_e": 0.16, "bader_charges_e": {"Al1": 2.02, "C2": -0.71, "C6": -0.51, "Cl10": -0.73}, "work_function_eV": {"clean": 5.05, "with_it": 4.73}, "d_band_centre_of_the_bonded_atoms_when_clean_eV": -1.61, "largest_move_of_a_slab_atom_Å": 0.24, "wavenumbers_cm-1": "48i 54 67 86 104 113 147 152 211 220 248 275 365 561 630 651 682 708 1173 1176 1378 1393 1401 1426 2890 2929 2960 2980 3006 3025", "structure_Å": "Al1 0.00 0.00 1.93; C2 -0.64 -0.36 3.74; H3 0.12 -0.18 4.51; H4 -1.51 0.28 3.96; H5 -0.97 -1.40 3.81; C6 1.19 1.85 2.30; H7 0.35 2.21 2.91; H8 1.87 2.71 2.19; H9 1.78 1.12 2.90; Cl10 2.30 -1.68 2.07; Al(s) -1.79 1.55 -0.03; Al(s) 1.73 -0.91 -0.10; Rh(s) -0.87 -0.89 -0.16; Rh(s) 0.87 1.55 0.06; Rh(s) 2.65 -3.34 -0.16"}}, "run_times": ["a search for a fragment's poses with the learned potential PET-MAD (74 atoms): 613 s on 16 vCPUs (AMD EPYC).", "a search for a step's saddles with the learned potential PET-MAD (74 atoms): 274 s on 16 vCPUs (AMD EPYC).", "rev-vdW-DF2 search for a saddle and its ends in our DFT code, with the learned potential PET-MAD choosing the steps, 2 runs (74 atoms): 369 to 1,032 s each on 16 vCPUs (AMD EPYC, Intel Xeon).", "rev-vdW-DF2 relaxation of a slab in our DFT code (64 atoms): 21 s on 16 vCPUs (AMD EPYC).", "rev-vdW-DF2 single point on a slab in our DFT code, with a search for lower electronic states, 3 runs (64 to 74 atoms): 12 to 153 s each on 16 vCPUs (AMD EPYC).", "r²SCAN+rVV10 single point on a slab in our DFT code, with a search for lower electronic states, 2 runs (64 to 74 atoms): 72 to 260 s each on 16 vCPUs (AMD EPYC, Intel Xeon).", "optB88-vdW single point on a slab in our DFT code, with a search for lower electronic states, 2 runs (64 to 74 atoms): 21 to 32 s each on 16 vCPUs (AMD EPYC).", "RPBE single point on a slab in our DFT code, with a search for lower electronic states, 2 runs (64 to 74 atoms): 18 to 32 s each on 16 vCPUs (AMD EPYC).", "searches for saddles and their ends with a learned potential, and not DFT (74 atoms): 21 s on one shared H100.", "rev-vdW-DF2 force constants of an adsorbate by finite differences in our DFT code, 2 runs (74 atoms): 301 to 338 s each on 16 vCPUs (AMD EPYC)."]}